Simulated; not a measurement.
{"formula": "Y2MgTe4", "space_group": "C2/m", "property": "lattice thermal conductivity", "of": {"temperature_K": 300}, "method": {"name": "the phonons' Boltzmann equation with three-phonon, four-phonon and isotope scattering, and wave-like tunnelling between branches, on forces from r²SCAN+rVV10", "program": "The DFT code, phono3py 4.13 and FourPhonon 1.3, with our own scripts for the force constants", "known_error": "In our test of r²SCAN near 300 K on 44 crystals that are bonded in three dimensions, it lay typically 13% above single crystals' measured values and 50% above polycrystals', and one in ten was off by a factor of 2."}, "notes": ["The crystal is taken as perfectly ordered, and any mixing of its elements on one kind of site, as in a solid solution, would usually lower the conductivity, and greatly if their masses differ widely.", "The conductivity is a mean over directions, for the perfect lattice as it is at 0 K, whether or not that survives to this temperature.", "The force constants were fitted to the forces in 206 randomly displaced supercells, with Born charges found by perturbation theory with r²SCAN.", "The strongest bonds set the cubic forces' share, which says little of a loosely held atom.", "The carriers' medians are weighted by the heat that each mode carries, and that of the free path needn't be the product of the other two. These medians follow whichever modes still carry the heat, so more scattering can raise them.", "Branches are counted from the lowest at each wavevector.", "The phonons' mesh has 1,530 wavevectors, and a listed mode's share of the heat is that of all its equivalent wavevectors together. The modes nearest Γ also stand for the longer waves that the mesh misses, so their shares, and those of the lowest frequencies, depend on the mesh.", "Tunnelling between branches is in the conductivity, and is left out of the shares of the heat and of the medians.", "An element's sites are numbered in the order in which the structure lists them.", "Wavevectors q are in the reciprocal axes of the conventional cell.", "The values leave out spin–orbit coupling.", "The remaining notes are on the crystal's structure and ground state.", "The gap in r²SCAN+rVV10 is typically 20 to 30% too narrow, by our tests.", "With spin–orbit coupling a gap in r²SCAN+rVV10 is usually too narrow, so it needn't be nearer the real one than the gap without."], "structure": {"cell": {"a": 15.713, "b": 4.3, "c": 7.508, "beta": 118.04}, "sites": [["Y", "4i", 0.2622, 0, 0.2751], ["Mg", "2a", 0, 0, 0], ["Te", "4i", 0.1145, 0, 0.4374], ["Te", "4i", 0.3733, 0, 0.0292]], "relaxed_in": "r²SCAN+rVV10", "starting_structure": "a calculated one from the Alexandria database"}, "values": {"conductivity_W_per_m_K": 2.4, "conductivity_by_axis_W_per_m_K": {"a": 1.9, "b": 2.9, "c": 2.2}, "principal_conductivities_W_per_m_K": [1.9, 2.3, 2.9], "isotopically_pure_conductivity_W_per_m_K": 2.4, "conductivity_in_100_nm_grains_W_per_m_K": 1.7, "conductivity_by_axis_within_one_100_nm_grain_W_per_m_K": {"a": 1.2, "b": 2.2, "c": 1.5}, "frequency_below_which_heat_is_carried_in_100_nm_grains_cm-1": {"50%": 47, "90%": 109}, "percent_of_heat_by_the_lowest_three_branches_in_100_nm_grains": 68, "lattice_thermal_diffusivity_mm2_per_s": 1.9, "isochoric_heat_capacity_MJ_per_m3_K": 1.25, "heat_carriers": {"median_free_path_nm": 27, "median_speed_km_per_s": 1.8, "median_lifetime_ps": 14, "percent_of_heat_capacity_that_carries_half_the_heat": 1.7}, "frequency_below_which_heat_is_carried_cm-1": {"50%": 38, "90%": 94}, "percent_of_heat_by_frequency_cm-1": {"0 to 20": 23, "20 to 40": 31, "40 to 60": 22, "60 to 80": 11, "80 to 100": 5, "100 to 120": 3, "120 to 140": 1, "over 140": 4}, "percent_of_heat_by_branch": {"1": 25, "2": 29, "3": 24, "4": 4, "5": 4, "6": 3, "7 to 21": 12}, "modes_that_carry_the_most_heat": [{"branch": 3, "at": "q = (1/5, 0, 0)", "equivalent_wavevectors": 2, "frequency_cm-1": 18, "speed_km_per_s": 3.6, "lifetime_ps": 100, "percent_of_heat": 2.6}, {"branch": 3, "at": "q = (0, 0, 1/9)", "equivalent_wavevectors": 2, "frequency_cm-1": 20, "speed_km_per_s": 3.5, "lifetime_ps": 84, "percent_of_heat": 2.1}, {"branch": 3, "at": "q = (0, 1/17, 0)", "equivalent_wavevectors": 2, "frequency_cm-1": 17, "speed_km_per_s": 3.7, "lifetime_ps": 73, "percent_of_heat": 1.8}, {"branch": 2, "at": "q = (1/5, 1/17, 0)", "equivalent_wavevectors": 4, "frequency_cm-1": 14, "speed_km_per_s": 2.1, "lifetime_ps": 120, "percent_of_heat": 1.8}, {"branch": 1, "at": "q = (0, 0, 1/9)", "equivalent_wavevectors": 2, "frequency_cm-1": 12, "speed_km_per_s": 2.4, "lifetime_ps": 110, "percent_of_heat": 1.2}, {"branch": 2, "at": "q = (1/5, 0, −1/9)", "equivalent_wavevectors": 2, "frequency_cm-1": 10, "speed_km_per_s": 1.7, "lifetime_ps": 180, "percent_of_heat": 1.1}, {"branch": 3, "at": "q = (0, 1/17, 1/9)", "equivalent_wavevectors": 4, "frequency_cm-1": 27, "speed_km_per_s": 3.6, "lifetime_ps": 26, "percent_of_heat": 1.1}, {"branch": 1, "at": "q = (1/5, 0, −1/9)", "equivalent_wavevectors": 2, "frequency_cm-1": 9, "speed_km_per_s": 1.8, "lifetime_ps": 160, "percent_of_heat": 1.1}], "heat_capacity_weighted_anharmonic_linewidth_percent_of_frequency": 2.3, "cubic_forces_at_classical_thermal_displacements_percent_of_harmonic": 20, "four_phonon_percent_of_heat_carrying_phonons_scattering": 6, "tunnelling_percent_of_conductivity": 4}, "ground_state": {"method": "r²SCAN+rVV10", "program": "dft", "energy_above_hull_meV_per_atom": 14, "magnetic_order": "none"}, "notes_on_the_results": {"notes": ["The direction of the lowest principal value lies 3° from a.", "The conductivity would be 6% higher without four-phonon scattering, and unchanged in the relaxation-time approximation.", "Our own correction for the longest sound waves, which phono3py's mesh samples poorly, gives 10% of the conductivity.", "The grains' walls are taken to scatter every phonon. The conductivity in grains includes 0.10 W/(m K) of tunnelling, which was calculated again with the walls' scattering added to the modes' widths. The values by axis within one grain include tunnelling.", "Tunnelling isn't calculated again for the mean values without four-phonon scattering and with one isotope of each element, but is held at 0.10 W/(m K).", "By the fitted force constants, the lowest optical mode at Γ is 64 cm⁻¹, moving the atoms mostly along b, with 71% of its kinetic energy on Te (51% on Te1 and 20% on Te2) and 29% on Y; and the lowest mode of the waves that double the cell, at q = (1, 0, 1/2), is 30 cm⁻¹, with 71% of its kinetic energy on Te (39% on Te1 and 32% on Te2) and 25% on Y. Under 40 cm⁻¹ the fit can be off by tens of cm⁻¹, and can hide a weak instability. A mode can be low because its atoms are heavy, so these shares needn't show which atom is held most loosely.", "A separate calculation of its harmonic spectrum, by frozen waves, found no imaginary mode at its own wavevectors."]}, "run_times": {"this_property": ["Drawing of randomly displaced supercells: 2 s on 4 vCPUs (AMD EPYC).", "r²SCAN+rVV10 single point, 134 runs: from 7 s (28 atoms, 2×2×2 k-mesh) to 20 s (35 atoms, 18 k-points) on 16 vCPUs (AMD EPYC), summing to 23 min.", "r²SCAN+rVV10 single point, 76 runs: from 12 s (21 atoms, 2×2×2 k-mesh) to 26 s (35 atoms, 4 k-points) on 4 vCPUs (AMD EPYC), summing to 22 min.", "r²SCAN DFPT permittivity and Born charges with their ground state (7 atoms, 108 k-points, further k-points of its own for the field's response): 30 s on 16 vCPUs (Intel Xeon).", "phono3py and FourPhonon, phonon Boltzmann transport with three-phonon scattering and randomly sampled four-phonon processes, after a fit of force constants to given forces (7 atoms, 1,530 three-phonon q-points): 5.9 min on 16 vCPUs (Intel Xeon).", "Together these used 9.4 vCPU-hours."]}}